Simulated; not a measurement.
{"material": "amorphous SiO₂/largely crystalline HfO₂ with an oxide layer of 75% Ge and 25% Ba", "family": "dipole layers between amorphous silica and largely crystalline hafnia", "design": {"dopant": "Ba", "codopant": "Ge", "share": 75}, "added_cations_1e14_per_cm2": {"Ba": 1.81, "Ge": 5.44}, "method": "Learned potentials made this structure. NEP89 quenched the two films, and PET-MAD relaxed them, and then, with every mass set to 25 u, melted the middle of the stack at 5000 K, held it at 3200 K for 4.5 ps, cooled it to 1400 K in 9 ps and then to 100 K, and relaxed it. r²SCAN at 500 eV (PAW, Γ point, dipole correction) then relaxed it for up to 12 steps, towards 0.12 eV/Å. Atoms tagged 0 stayed where the potentials put them, and those tagged 2 moved as one body. The undoped stacks' and crystalline oxides' values were calculated beforehand in the DFT code, with the same PAW files. A threshold shift is the vacuum step of a blank, which is the same stack with a layer of HfO₂, less this stack's.", "check_against_measurements": "This method missed its check: for six elements, differences between mean shifts were 0.32 V off, where 0.25 was allowed and predicting no change gives 0.44. That supports a large change's direction, and not its size. The other quantities are unchecked. No measured shift was compared for Ba. No measured shift was compared for Ge.", "limits": "There is no silicon channel, gate metal or fixed charge, and the layer was put at the interface by hand. The potentials have no explicit long-range electrostatics. PET-MAD's energies favour large dipoles more than r²SCAN's do, so it probably exaggerates differences between layers. The slab's free faces can set its gap. The melt's height is fixed by an assumed volume for each oxide, which the added thickness mostly repeats.", "note": "This is one small glass. Its step scatters from glass to glass by 0.6 to 1.2 V, depending on the layer, so only the mean of many is a prediction. A state's shares are as the DFT code divides it among the atoms, and another division would give other shares.", "zero_of_the_shifts": "The blank only adds HfO₂ to HfO₂, which should shift nothing, yet its vacuum step lies 0.26 ± 0.05 V from that of the stack with no layer, for an unknown cause. So the zero of these shifts is unsure by about that much, and those from the blank were mostly more negative than the measured ones.", "threshold_shift_of_all_cells_V": {"mean": -0.513, "standard_error": 0.077, "cells": 126, "mean_from_the_stack_with_no_layer": -0.243}, "r2SCAN": {"vacuum_step_hafnia_less_silica_eV": -1.049, "slab_gap_eV": 3.372, "highest_filled_state_shares": {"O": 0.94, "Si": 0.04, "Hf": 0.0, "Ge": 0.01, "Ba": 0.01}, "lowest_empty_state_shares": {"O": 0.57, "Si": 0.02, "Hf": 0.23, "Ge": 0.18, "Ba": 0.01}, "threshold_shift_V": -0.742, "largest_force_left_eV_per_angstrom": 0.095, "dopants": {"Ba": {"effective_coordination_number": 4.9, "oxygen_bond_angstrom": 2.611, "share_of_its_oxygens_on_Si": 0.45, "share_of_its_oxygens_on_Hf": 0.36}, "Ge": {"effective_coordination_number": 3.93, "oxygen_bond_angstrom": 1.766, "share_of_its_oxygens_on_Si": 0.1, "share_of_its_oxygens_on_Hf": 0.6}}, "Si_O_Si_bridges": 46, "oxygens_on_one_Si": 4, "O_O_bonds": 0}, "structure_from_the_learned_potentials": {"cell_angstrom": [10.5, 10.5, 29.0], "elements": "O O Si O Si O Si O O O O Si O Si O O Si O O O O O O Si O O O O Si O O O Si Si Si O O Si O O Si O Si O O Si Si O O Si O Si Si O Si Si O O O O O O O O O O O Si O O Si Si Hf O O Hf O Hf Hf O O O O O O Hf O Hf O O O O O Hf Hf O Hf Hf O O Hf Hf O O Hf Hf Hf O O Hf O Hf O O O O O O Hf Hf O O O Hf O Hf O O O O O O O O O O O O Hf O O O Hf Hf O O O O Ge O Ba O O Ge Ge O O O Ge Ge O O O Ba Ge O", "tags": "1110001100010010101011111100111101111010010011000101000010111001101101012222221122122222112122221221112112112121112222121212112111211111211211211111111111111111111111", "positions_angstrom": [[8.403, 1.547, 12.533], [0.697, 2.642, 11.415], [0.638, 6.389, 10.987], [10.055, 2.446, 9.012], [4.059, 4.326, 6.062], [10.076, 6.903, 7.854], [3.29, 7.234, 12.556], [9.214, 0.224, 14.653], [9.13, 8.247, 5.975], [6.52, 6.773, 7.817], [8.006, 0.011, 5.907], [4.867, 9.035, 10.617], [5.602, 4.932, 5.996], [1.937, 6.441, 5.754], [1.152, 7.434, 9.8], [5.473, 0.71, 6.645], [4.641, 5.15, 11.235], [7.048, 4.171, 8.049], [4.593, 6.263, 12.39], [9.766, 10.467, 7.76], [8.768, 0.287, 10.149], [5.471, 7.768, 9.827], [3.948, 9.728, 9.47], [3.23, 0.675, 9.47], [4.936, 3.308, 9.198], [9.868, 6.717, 11.809], [3.003, 5.303, 5.216], [2.064, 6.485, 7.38], [9.272, 0.285, 13.068], [7.225, 2.897, 10.631], [2.157, 3.208, 9.339], [3.576, 5.361, 10.024], [3.913, 1.186, 6.489], [7.891, 9.601, 10.836], [6.428, 3.845, 9.546], [6.252, 9.851, 11.048], [2.015, 6.496, 11.94], [9.46, 9.825, 6.27], [6.129, 5.12, 10.561], [7.665, 1.368, 8.102], [1.809, 9.397, 6.012], [7.997, 8.211, 9.96], [6.841, 5.403, 6.994], [6.835, 9.361, 8.021], [0.384, 0.38, 12.638], [0.634, 3.344, 9.946], [6.793, 7.977, 8.876], [0.389, 10.054, 5.486], [3.007, 0.001, 5.779], [4.253, 2.148, 11.954], [3.948, 2.685, 5.77], [3.494, 4.074, 9.042], [1.074, 7.456, 8.215], [0.328, 6.162, 5.449], [9.141, 1.09, 8.776], [9.542, 6.713, 6.327], [2.854, 1.505, 12.625], [3.537, 4.511, 7.543], [4.218, 1.438, 10.515], [5.72, 1.874, 12.615], [0.419, 4.917, 10.179], [3.166, 1.264, 7.934], [1.465, 8.93, 7.574], [8.563, 9.487, 12.325], [3.872, 8.649, 11.889], [2.218, 7.992, 5.25], [1.481, 7.359, 16.577], [7.194, 2.565, 12.259], [8.254, 5.712, 6.214], [1.819, 0.566, 10.308], [6.946, 0.243, 7.151], [1.428, 1.245, 11.751], [9.848, 8.741, 23.346], [2.845, 2.244, 21.778], [8.094, 4.648, 23.773], [8.097, 0.834, 22.258], [9.843, 2.246, 21.775], [4.596, 0.834, 22.261], [4.492, 5.097, 18.384], [8.233, 1.111, 20.132], [2.845, 7.492, 21.761], [1.096, 9.886, 23.778], [9.966, 3.837, 18.006], [8.1, 9.89, 23.779], [9.847, 4.964, 21.958], [6.347, 8.743, 23.35], [6.345, 10.219, 21.969], [1.098, 6.08, 22.241], [7.888, 4.877, 16.083], [7.898, 3.617, 19.416], [4.593, 9.889, 23.784], [3.018, 0.914, 18.165], [9.852, 7.492, 21.758], [2.847, 3.497, 23.359], [6.346, 3.5, 23.354], [8.094, 2.204, 23.73], [2.766, 2.198, 19.624], [9.845, 3.498, 23.357], [9.848, 10.218, 21.963], [4.444, 3.614, 19.779], [8.113, 10.259, 18.53], [8.314, 5.087, 18.073], [4.598, 2.202, 23.734], [4.611, 1.079, 20.141], [6.402, 7.687, 19.651], [1.097, 0.833, 22.257], [9.892, 2.38, 19.586], [0.973, 6.308, 20.173], [1.096, 7.444, 23.717], [9.927, 7.784, 19.618], [1.097, 4.642, 23.775], [1.057, 5.09, 18.541], [1.175, 3.617, 19.841], [2.807, 6.202, 18.485], [6.346, 4.965, 21.953], [8.099, 7.45, 23.712], [6.342, 2.245, 21.774], [2.848, 4.962, 21.961], [4.704, 10.354, 18.241], [8.097, 6.083, 22.239], [4.102, 8.695, 17.067], [4.598, 4.646, 23.775], [8.012, 6.335, 19.901], [2.846, 8.741, 23.349], [0.994, 1.174, 20.122], [10.322, 1.257, 15.972], [1.092, 2.199, 23.731], [4.219, 3.147, 15.263], [8.176, 8.908, 20.008], [9.527, 1.187, 17.838], [6.348, 7.495, 21.76], [7.01, 2.221, 15.44], [0.84, 9.96, 16.009], [1.674, 2.012, 15.657], [4.538, 8.853, 19.723], [2.71, 3.799, 17.685], [4.6, 7.449, 23.712], [9.558, 8.888, 17.804], [6.213, 2.492, 19.66], [2.846, 10.217, 21.965], [9.552, 7.647, 15.188], [4.778, 6.289, 20.086], [4.597, 6.081, 22.24], [2.825, 7.788, 19.733], [6.163, 7.88, 15.101], [6.46, 1.016, 18.327], [9.921, 6.326, 18.146], [4.207, 6.113, 16.306], [5.485, 2.354, 16.243], [5.689, 3.468, 17.628], [3.149, 10.2, 14.902], [1.935, 4.914, 15.259], [4.938, 0.715, 16.317], [2.631, 6.51, 15.582], [5.422, 7.595, 16.564], [7.481, 3.851, 13.272], [9.669, 2.927, 15.049], [4.158, 3.754, 11.929], [2.621, 3.425, 15.922], [8.072, 3.535, 14.974], [1.176, 8.776, 19.56], [2.982, 7.521, 14.146], [6.544, 8.986, 18.012], [8.014, 6.886, 13.506], [0.012, 8.431, 16.303], [6.155, 6.416, 17.9]]}, "structure_after_r2SCAN": {"cell_angstrom": [10.5, 10.5, 29.0], "elements": "O O Si O Si O Si O O O O Si O Si O O Si O O O O O O Si O O O O Si O O O Si Si Si O O Si O O Si O Si O O Si Si O O Si O Si Si O Si Si O O O O O O O O O O O Si O O Si Si Hf O O Hf O Hf Hf O O O O O O Hf O Hf O O O O O Hf Hf O Hf Hf O O Hf Hf O O Hf Hf Hf O O Hf O Hf O O O O O O Hf Hf O O O Hf O Hf O O O O O O O O O O O O Hf O O O Hf Hf O O O O Ge O Ba O O Ge Ge O O O Ge Ge O O O Ba Ge O", "tags": "1110001100010010101011111100111101111010010011000101000010111001101101012222221122122222112122221221112112112121112222121212112111211111211211211111111111111111111111", "positions_angstrom": [[8.396, 1.462, 12.486], [0.705, 2.637, 11.397], [0.673, 6.369, 10.942], [10.055, 2.446, 9.012], [4.059, 4.326, 6.062], [10.076, 6.903, 7.854], [3.311, 7.214, 12.506], [9.236, 0.146, 14.613], [9.13, 8.247, 5.975], [6.52, 6.773, 7.817], [8.006, 0.011, 5.907], [4.877, 9.028, 10.589], [5.602, 4.932, 5.996], [1.937, 6.441, 5.754], [1.192, 7.441, 9.791], [5.473, 0.71, 6.645], [4.66, 5.123, 11.213], [7.048, 4.171, 8.049], [4.616, 6.251, 12.347], [9.766, 10.467, 7.76], [8.777, 0.262, 10.131], [5.475, 7.748, 9.823], [3.961, 9.711, 9.435], [3.233, 0.653, 9.455], [4.94, 3.276, 9.167], [9.872, 6.68, 11.713], [3.003, 5.303, 5.216], [2.064, 6.485, 7.38], [9.28, 0.211, 13.027], [7.232, 2.819, 10.555], [2.176, 3.177, 9.333], [3.6, 5.342, 10.003], [3.913, 1.186, 6.489], [7.902, 9.574, 10.813], [6.431, 3.807, 9.524], [6.265, 9.839, 11.019], [2.032, 6.469, 11.912], [9.46, 9.825, 6.27], [6.149, 5.068, 10.552], [7.665, 1.368, 8.102], [1.809, 9.397, 6.012], [8.008, 8.187, 9.94], [6.841, 5.403, 6.994], [6.835, 9.361, 8.021], [0.389, 0.35, 12.594], [0.652, 3.335, 9.927], [6.793, 7.977, 8.876], [0.389, 10.054, 5.486], [3.007, 0.001, 5.779], [4.261, 2.132, 11.918], [3.948, 2.685, 5.77], [3.504, 4.05, 9.034], [1.074, 7.456, 8.215], [0.328, 6.162, 5.449], [9.141, 1.09, 8.776], [9.542, 6.713, 6.327], [2.861, 1.493, 12.576], [3.537, 4.511, 7.543], [4.232, 1.416, 10.484], [5.732, 1.846, 12.562], [0.469, 4.912, 10.118], [3.166, 1.264, 7.934], [1.465, 8.93, 7.574], [8.582, 9.418, 12.286], [3.874, 8.642, 11.852], [2.218, 7.992, 5.25], [1.588, 7.323, 16.506], [7.214, 2.495, 12.178], [8.254, 5.712, 6.214], [1.821, 0.548, 10.286], [6.946, 0.243, 7.151], [1.428, 1.234, 11.724], [9.954, 8.556, 23.082], [2.95, 2.059, 21.513], [8.199, 4.463, 23.508], [8.203, 0.649, 21.993], [9.949, 2.061, 21.51], [4.701, 0.649, 21.996], [4.633, 4.96, 18.151], [8.363, 0.903, 19.874], [2.951, 7.307, 21.496], [1.202, 9.701, 23.514], [10.061, 3.653, 17.747], [8.205, 9.705, 23.514], [9.953, 4.78, 21.694], [6.453, 8.558, 23.086], [6.451, 10.034, 21.704], [1.204, 5.894, 21.976], [8.046, 4.808, 15.85], [8.029, 3.431, 19.226], [4.699, 9.704, 23.519], [3.093, 0.748, 17.919], [9.957, 7.307, 21.494], [2.953, 3.312, 23.094], [6.452, 3.316, 23.09], [8.2, 2.019, 23.466], [2.875, 2.054, 19.362], [9.951, 3.313, 23.092], [9.954, 10.034, 21.698], [4.581, 3.448, 19.532], [8.223, 10.1, 18.25], [8.399, 4.91, 17.87], [4.704, 2.017, 23.47], [4.719, 0.909, 19.875], [6.506, 7.53, 19.41], [1.202, 0.648, 21.992], [10.006, 2.204, 19.342], [1.08, 6.136, 19.898], [1.202, 7.258, 23.452], [10.035, 7.613, 19.36], [1.203, 4.457, 23.51], [1.155, 4.924, 18.261], [1.282, 3.457, 19.563], [2.918, 6.024, 18.23], [6.452, 4.78, 21.688], [8.205, 7.265, 23.448], [6.448, 2.06, 21.509], [2.954, 4.777, 21.696], [4.792, 10.235, 18.002], [8.203, 5.898, 21.974], [4.188, 8.593, 16.824], [4.704, 4.461, 23.51], [8.109, 6.146, 19.682], [2.952, 8.556, 23.084], [1.114, 1.011, 19.864], [10.469, 1.199, 15.783], [1.198, 2.014, 23.467], [4.389, 3.137, 15.047], [8.26, 8.725, 19.714], [9.636, 1.033, 17.608], [6.454, 7.31, 21.496], [7.176, 2.133, 15.242], [0.985, 9.923, 15.791], [1.821, 1.965, 15.407], [4.646, 8.682, 19.46], [2.884, 3.619, 17.48], [4.706, 7.264, 23.448], [9.679, 8.735, 17.547], [6.332, 2.328, 19.422], [2.952, 10.032, 21.7], [9.83, 7.628, 14.835], [4.886, 6.123, 19.837], [4.703, 5.896, 21.975], [2.916, 7.623, 19.467], [6.29, 7.849, 14.9], [6.578, 0.849, 18.094], [9.997, 6.145, 17.906], [4.376, 6.048, 16.12], [5.64, 2.294, 16.011], [5.903, 3.376, 17.41], [3.285, 10.142, 14.69], [2.041, 4.893, 15.217], [5.043, 0.681, 16.111], [2.767, 6.488, 15.528], [5.598, 7.559, 16.39], [7.554, 3.809, 13.12], [9.826, 2.844, 14.788], [4.155, 3.734, 11.9], [2.777, 3.358, 15.705], [8.229, 3.454, 14.769], [1.269, 8.615, 19.344], [3.026, 7.504, 14.085], [6.628, 8.807, 17.703], [8.081, 6.769, 13.408], [0.17, 8.381, 16.058], [6.309, 6.273, 17.681]]}, "run_times": ["melt and quench of 2 cells with the learned potential PET-MAD, 64 runs (166 atoms): 2,185 to 6,612 s each on 4 vCPUs (AMD EPYC, Intel Xeon).", "r²SCAN relaxation, 128 runs (166 atoms): 106 to 1,053 s each on 16 vCPUs (AMD EPYC, Intel Xeon).", "HSE06 single point, 4 runs (166 atoms): 388 to 528 s each on 16 vCPUs (AMD EPYC)."]}